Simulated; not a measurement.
{"formula": "ZrPtGe", "space_group": "F-43m", "property": "large polarons", "method": {"name": "r²SCAN, by Fröhlich's model and Feynman's solution of it, from the band masses, the Born charges and the vibrations at Γ", "program": "dft", "known_error": "In our tests on six simple semiconductors and halides, the electrons' coupling lay within 20% of the value that follows from measurements in five (listed by Devreese, arXiv:cond-mat/0004497) and was half of it in CuCl (whose measured phonon we took from memory), and holes, edges of d or f bands and compounds of Pb, Bi or Po weren't tested."}, "notes": ["Spin–orbit coupling is left out. Where an edge is made of the levels of Pt, other than s levels, it can change that carrier's mass severalfold, and the other values change with the mass.", "Masses are in electron masses, at the polar phonons' energy from each band edge, and α is the Fröhlich coupling. The model leaves out short-range forces, which can trap a carrier whatever its α.", "The remaining notes are on the crystal's structure and ground state.", "In an intermetallic compound, boride, carbide or silicide of a transition metal, the gap in r²SCAN can be too wide as well as too narrow.", "With spin–orbit coupling a gap in r²SCAN is usually too narrow, so it needn't be nearer the real one than the gap without."], "caution": "Some of these results are doubtful; see the notes after them.", "structure": {"cell": {"a": 6.17}, "sites": [["Zr", "4a", 0, 0, 0], ["Pt", "4c", 0.25, 0.25, 0.25], ["Ge", "4b", 0.5, 0.5, 0.5]], "relaxed_in": "r²SCAN", "starting_structure": "a calculated one from the Alexandria database"}, "values": {"electron_frohlich_coupling": 0.285, "electron_polaron_binding_meV": 7.5, "electron_polaron_mass_m_e": 1.2, "hole_frohlich_coupling": 0.235, "hole_polaron_binding_meV": 6.2, "hole_polaron_mass_m_e": 0.76, "mean_longitudinal_polar_phonon_meV": 26}, "ground_state": {"method": "r²SCAN", "program": "dft", "energy_above_hull_meV_per_atom": 0, "magnetic_order": "none"}, "notes_on_the_results": {"notes": ["ε∞ is 15.84 and ε₀ is 19.5, and 1/ε∞ − 1/ε₀, as a mean over directions, is 0.0117. The longitudinal polar modes that screen most lie between 22 and 28 meV.", "Electrons, at X: the conductivity mass is 1.1, and α uses ⟨√m⟩² = 1.1. Summed over the polar modes, α is 0.29, and with a mean phonon of 26 meV the length √(ħ/2mω) is 11.3 Å. The polaron is bound by 7.5 meV, and its mass is 1.2.", "Holes, at Γ: the conductivity mass is 0.73, and α uses ⟨√m⟩² = 0.77, over 3 bands. Summed over the polar modes, α is 0.24, and with a mean phonon of 26 meV the length √(ħ/2mω) is 13.7 Å. The polaron is bound by 6.2 meV, and its mass is 0.76. With the band's anisotropy, the coupling is taken to add to the polaron's mass as α = 0.27 would in a round band. By direction and band, the masses run from about 0.15 to 4.0 or more, so one mass stands for them only roughly.", "With so narrow a calculated gap, ε∞ and a light band's mass can be far off, and the polarons' values with them."]}, "run_times": {"this_property": ["r²SCAN DFPT Γ-point phonons, permittivity and Born charges with their ground state (3 atoms, 6×6×6 k-mesh, further k-points of its own for the field's response): 23 s on 4 vCPUs (Intel Xeon).", "r²SCAN single point with band energies, 2 runs (3 atoms, 6×6×6 k-mesh): 6 s (bands at 56 k-points) and 6 s (bands at 49 k-points) on 4 vCPUs (Intel Xeon).", "Together these used 2.3 vCPU-minutes."]}}